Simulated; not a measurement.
{"what": "The passage of one Li atom through monolayer h-BN with a six-atom hole (one ring).", "series": ["Metals through monolayer h-BN with a six-atom hole (one ring) (the metal changes)", "Li through openings in monolayer h-BN (the opening changes)", "Li through sheets with a six-atom hole (one ring) (the sheet changes)"], "method": "Plane-wave PAW DFT in our DFT code, with a smooth cutoff about 510 eV, Gaussian smearing of 0.01 eV, a dipole correction and a search for lower electronic states at each minimum and top. Structures, and every value that names no other method, are from r²SCAN+rVV10 on Γ alone, at its own lattice constant. The values of HSE06+rVV10, rev-vdW-DF2, RPBE are single points at those structures, and not their own minima or saddles. HSE06's rVV10 has our DFT code's own fitted damping. RPBE has no dispersion. The periodic cell is neutral, with one guest, and the sheet free-standing, with no substrate, metal film or field. Energies are static, with no zero-point or thermal terms, and with collinear spin and no spin–orbit coupling.", "search": "The learned potential PET-MAD-S 1.6 proposed the structures: it dropped the atom on up to ten spots of each face (or of one, where they're alike) and put it at 16 random places in the sheet, all within 3.5 Å of the defect's middle. The minima and tops given here were then relaxed in r²SCAN+rVV10, with every atom free and the cell fixed, the tops by a climbing elastic band. The atom was also dropped into the widest channel in r²SCAN+rVV10 itself. The path is the lowest over all those hops, which may be joined through copies by symmetry. Hops that looked far lower than the highest weren't climbed. No path was tried on which the atom stays behind in place of one of the sheet's, so a lower route may exist.", "lab_check": "The barriers are unchecked, as we found no measured one for a metal's passage through a known opening. Against related measurements, mostly on supported sheets or bulk crystals, r²SCAN+rVV10 missed two of our marks. Taking a top under the free atom's energy plus 0.3 eV as passable, it gave 4 of 5 reported outcomes (3 of them inferred with DFT's help), but not the only one that was blocked, Au at bilayer silica. For K on graphene it gave a binding 46% (0.46 eV) stronger, and a height just over 7% lower, than those on graphite, against marks of 25% and 7%. It met our marks on 6 bond lengths in graphene's holes (1.2% off on average; 4 are EXAFS fits of N-doped carbon powders) and on adatoms' sites and magnetism (5 of 6 right, but not Co's site).", "known_errors": "The search can miss a lower path or minimum. A second one, with other random starts and twice the effort, moved 5 of 58 random cases' barriers by over 0.1 eV: one down by 0.4 eV (53%), and four up by 8 to 14%. Another learned potential led DFT to a barrier over 0.1 eV lower in 2 of 27 (by 4 to 5%), and to such a deeper minimum in 1 of 28 (by 7% of its binding). Cells about twice as large moved 10 barriers by 0.05 eV on average (1.5% of their mean, but 45% of the smallest), and their binding energies by up to 7%, though the cases that depend most on the k-mesh weren't among them. In 4 cases VASP, on the same structures, differed by up to 0.02 eV in the barrier (at most 8%) and up to 0.13 eV in the binding energy (29% of that one).", "definitions": "A minimum counts if the guest has pulled none of the sheet's atoms from its place and lies within 4.3 Å of the defect's axis, or else only where no other was found. A landing is the lowest such one that an atom dropped from that side relaxed into, which can lie within the sheet, or at which the proposed paths stopped at over 0.5 Å from the middle on that side, if the way from there has the same top. A barrier is the path's top over that landing, so it leaves out the energy to get away again afterwards. The binding energy is the free atom's and the empty sheet's, less that of the deepest minimum that counts, which needn't lie on the path. A height is over the sheet's middle plane, as that lies about the atom. The solid metal is bcc Li.", "empty_sheet": {"cell": "B33N33", "unstrained_lattice_constant_A": 2.499, "faces_are_alike": true, "widest_straight_channel_radius_to_the_nuclei_A": 2.84, "buckling_A": 0.01, "cell_moment_muB": {"r²SCAN+rVV10": 0.0, "HSE06+rVV10": 0.0, "rev-vdW-DF2": 0.0, "RPBE": 0.0}, "highest_filled_and_lowest_empty_level_from_the_upper_vacuum_eV": {"r²SCAN+rVV10": [-5.41, -2.42], "HSE06+rVV10": [-6.14, -2.23]}, "about": "This is the lowest form that was found from starts near the plain cut. One whose atoms have hopped to other sites could be lower.", "largest_move_as_the_opening_relaxed_A": 0.33}, "free_atom_moment_muB": {"r²SCAN+rVV10": 1.0, "HSE06+rVV10": 1.0, "rev-vdW-DF2": 1.0, "RPBE": 1.0}, "outcome": "From above the atom relaxes as far as it does from below, so no barrier was found on the way in. What holds it back is the depth of its minimum. In r²SCAN+rVV10 the opening holds the atom 3.5 eV more tightly than the perfect sheet does, so getting away costs more than passing.", "energies": {"barrier_from_above_eV": {"r²SCAN+rVV10": 0.0}, "binding_energy_eV": {"r²SCAN+rVV10": 3.68, "HSE06+rVV10": 3.59, "rev-vdW-DF2": 3.5, "RPBE": 3.29}, "deepest_minimum_over_the_solid_metal_eV": {"r²SCAN+rVV10": -2.06}, "deepest_minimum_over_an_adatom_on_the_perfect_sheet_eV": {"r²SCAN+rVV10": -3.54, "HSE06+rVV10": -3.46, "rev-vdW-DF2": -3.32, "RPBE": -3.35}}, "agreement": {"binding_energy": "The 4 functionals span 0.39 eV (11% of r²SCAN+rVV10's value), and agree on the sign."}, "landing_from_above": {"height_A": 0.01, "nearest_neighbours_A": {"N": [2.04], "B": [2.31]}, "guest_hirshfeld_moment_muB": 0.12, "guest_bader_charge_e": 0.91, "largest_move_of_a_sheet_atom_A": 0.23, "cell_moment_muB": {"r²SCAN+rVV10": 1.0, "HSE06+rVV10": 1.0, "rev-vdW-DF2": 1.0, "RPBE": 1.0}, "highest_filled_and_lowest_empty_level_from_the_upper_vacuum_eV": {"r²SCAN+rVV10": [-4.61, -2.81], "HSE06+rVV10": [-5.16, -2.63]}}, "structures": {"about": "Cartesian positions in Å, from r²SCAN+rVV10, of the guest and of 24 of the sheet's atoms about its way.", "cell": [[14.996, 0.0, 0.0], [-7.498, 12.987, 0.0], [0.0, 0.0, 14.0]], "empty": ["B -1.15 3.59 0.00", "N 0.00 2.84 0.00", "N -1.25 5.06 0.00", "B 2.54 -2.80 0.00", "N 2.46 -1.42 0.00", "B 2.79 1.61 0.00", "N 3.77 0.70 0.00", "B 1.15 3.59 0.00", "N 2.49 2.91 0.01", "N 1.25 5.06 0.00", "B 3.69 -0.80 0.00", "B 3.77 3.64 0.01", "N -5.00 -1.45 0.00", "B -5.03 1.44 0.00", "N -3.77 0.70 0.00", "B -2.54 -2.80 0.00", "N -1.28 -3.61 0.00", "B -3.69 -0.80 0.00", "N -2.46 -1.42 0.00", "B -2.79 1.61 0.00", "B -3.77 3.64 -0.01", "N -2.49 2.91 -0.01", "B 0.00 -3.22 0.00", "N 1.28 -3.61 0.00"], "landing_from_above": ["Li -0.39 0.81 0.02", "B -1.21 3.57 0.02", "N -0.01 2.81 0.02", "N -1.25 5.04 0.02", "B 2.53 -2.79 -0.02", "N 2.45 -1.40 -0.02", "B 2.83 1.63 -0.01", "N 3.78 0.70 -0.03", "B 1.15 3.59 0.02", "N 2.48 2.92 0.01", "N 1.23 5.04 0.03", "B 3.69 -0.79 -0.03", "B 3.77 3.64 0.00", "N -4.99 -1.44 0.01", "B -5.01 1.44 -0.01", "N -3.77 0.73 0.01", "B -2.54 -2.78 0.02", "N -1.29 -3.61 0.01", "B -3.69 -0.75 0.01", "N -2.45 -1.41 0.01", "B -2.59 1.49 0.02", "B -3.76 3.62 0.00", "N -2.52 2.90 0.02", "B -0.01 -3.23 -0.01", "N 1.28 -3.60 -0.02"]}, "run_times": ["relaxation with r²SCAN+rVV10 in our DFT code (2 atoms): 4 s on 8 vCPUs (AMD EPYC).", "starting structures, relaxed by the learned potential PET-MAD-S 1.6 (66 atoms): 75 s on 4 vCPUs (AMD EPYC).", "r²SCAN+rVV10 relaxations in our DFT code, with searches for lower electronic states, 24 runs (66 to 67 atoms): 25 to 99 s each on 16 vCPUs (AMD EPYC).", "a search for resting places and paths, by the learned potential PET-MAD-S 1.6 (67 atoms): 82 s on 8 vCPUs (Intel Xeon).", "single points in our DFT code, with searches for lower electronic states, by r²SCAN+rVV10, rev-vdW-DF2, RPBE, 3 runs (1 to 67 atoms): 37 to 327 s each on 16 vCPUs (AMD EPYC, Intel Xeon).", "HSE06+rVV10 single point in our DFT code, started from r²SCAN+rVV10's, with searches for lower electronic states (67 atoms): 239 s on 16 vCPUs (Intel Xeon).", "HSE06+rVV10 single point in our DFT code, started from r²SCAN+rVV10's, with searches for lower electronic states (1 atoms): 12 s on one H100.", "HSE06+rVV10 single point in our DFT code, started from r²SCAN+rVV10's, with searches for lower electronic states (66 atoms): 21 s on one H200.", "r²SCAN+rVV10 relaxation of the solid metal in our DFT code (1 atoms): 8 s on 8 vCPUs (AMD EPYC)."]}